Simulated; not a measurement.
{"formula": "CuTaO3F", "space_group": "P-1", "property": "phonon spectrum", "method": {"name": "harmonic phonons by finite displacements in r²SCAN", "program": "The DFT code for the forces and phonopy 4.13 for the interpolation, with our own scripts for the force constants and sums", "known_error": "In our tests of r²SCAN on magnetic insulators, mostly with a U, the highest optical frequency at Γ, without any longitudinal shift, was typically 1% from the measured one and at worst 35% (17 crystals), and the entropy, which lacks the spins' part, up to 22% too low (4)."}, "notes": ["The force constants are from frozen waves at 8 distinct wavevectors, on a superlattice that is at least 7 Å across.", "The LO–TO splitting is from Born charges and ε∞ found by perturbation theory with PBEsol+U, on the crystal as relaxed in PBEsol+U, with a U of 7 eV on Cu, so the longitudinal modes and the highest frequency are less sure than the rest.", "The optical frequencies at Γ are without the shift of the longitudinal modes.", "The sums over the modes are given whether or not the crystal survives to each temperature, and leave out anharmonicity, thermal expansion and the spins' part.", "An instability between the calculated wavevectors could be missed, as could a weak one to a uniform strain.", "The Debye temperature is that of a Debye spectrum with the same mean frequency, and can lie far from the usual one, which rests on the sound waves.", "The dispersion's lines are in the reciprocal axes of the conventional cell, and run from Γ up to the wave that doubles the primitive cell. A point with * is interpolated, which is least sure for the lowest branches, and can make a real mode imaginary. At ζ = 0 the longitudinal modes have their shift for that direction. On a superlattice under 10 Å across, a low mode with * can be off by half or more, as one was in our test of HfVGe. Here the interpolation may well make the lowest modes too soft.", "Wavevectors q are in the reciprocal axes of the conventional cell.", "The values leave out spin–orbit coupling.", "The remaining notes are on the crystal's structure and ground state.", "r²SCAN can choose the wrong magnetic order, or give one to a crystal that really has none."], "caution": "Some of these results are doubtful; see the notes after them.", "structure": {"cell": {"a": 3.791, "b": 6.617, "c": 6.583, "alpha": 66.67, "beta": 86.54, "gamma": 81.37}, "sites": [["Cu", "2i", 0.2142, 0.3578, 0.1912], ["Ta", "2i", 0.2364, 0.1621, 0.781], ["O", "2i", 0.1773, 0.3944, 0.8886], ["O", "2i", 0.225, 0.3096, 0.4882], ["O", "2i", 0.2513, 0.9169, 0.144], ["F", "2i", 0.3335, 0.8535, 0.7586]], "relaxed_in": "r²SCAN", "starting_structure": "a calculated one from the Open Quantum Materials Database"}, "values": {"has_imaginary_modes": false, "highest_frequency_cm-1": 1016, "optical_frequencies_at_gamma_cm-1": [97, 106, 110, 121, 139, 152, 160, 185, 199, 216, 223, 255, 272, 287, 294, 297, 307, 321, 347, 355, 388, 399, 405, 450, 458, 478, 511, 571, 660, 690, 736, 939, 956], "highest_longitudinal_frequency_at_gamma_cm-1": 1016, "frequencies_at_zone_boundary_cm-1": {"q = (0, 0, 1/2)": [28, 56, 76, 93, 104, 109, 111, 156, 157, 175, 180, 212, 229, 231, 257, 269, 281, 293, 293, 312, 312, 327, 347, 387, 419, 424, 439, 452, 486, 516, 571, 690, 690, 776, 937, 1014], "q = (0, 1/2, 0)": [38, 66, 74, 94, 96, 117, 122, 136, 155, 175, 180, 210, 217, 218, 255, 267, 284, 284, 297, 312, 334, 342, 352, 376, 415, 429, 458, 469, 524, 543, 570, 687, 693, 741, 951, 963], "q = (0, 1/2, 1/2)": [44, 81, 86, 96, 107, 123, 124, 128, 158, 190, 199, 204, 215, 238, 257, 263, 276, 284, 293, 314, 321, 332, 364, 370, 408, 435, 459, 462, 471, 521, 570, 687, 691, 796, 957, 969], "q = (1/2, 0, 0)": [59, 87, 88, 114, 114, 139, 154, 155, 171, 186, 189, 215, 226, 231, 263, 263, 291, 298, 329, 332, 348, 366, 382, 389, 395, 409, 417, 426, 470, 508, 612, 705, 807, 817, 950, 952], "q = (1/2, 0, 1/2)": [66, 96, 97, 112, 129, 146, 155, 161, 169, 173, 191, 202, 244, 255, 255, 264, 290, 301, 309, 322, 333, 345, 391, 391, 398, 412, 420, 424, 469, 508, 616, 703, 806, 822, 956, 961], "q = (1/2, 1/2, 0)": [70, 85, 92, 95, 123, 127, 135, 163, 187, 194, 202, 210, 217, 225, 234, 249, 283, 295, 333, 350, 369, 374, 383, 383, 395, 400, 408, 434, 473, 511, 611, 705, 807, 815, 952, 952], "q = (1/2, 1/2, 1/2)": [86, 88, 99, 109, 123, 140, 163, 167, 175, 184, 186, 208, 216, 245, 249, 258, 273, 298, 299, 346, 365, 370, 384, 391, 392, 394, 414, 430, 474, 512, 615, 701, 813, 816, 952, 963]}, "dispersion_cm-1": {"(ζ, 0, 0)": {"ζ = 0": [0, 0, 0, 97, 106, 110, 121, 139, 152, 167, 186, 199, 222, 223, 259, 272, 287, 297, 298, 307, 347, 352, 362, 388, 402, 405, 456, 458, 478, 514, 659, 690, 736, 772, 939, 956], "ζ = 1/4*": [53, 56, 97, 101, 110, 123, 154, 158, 172, 173, 182, 213, 223, 227, 249, 260, 270, 298, 315, 334, 350, 361, 370, 382, 400, 410, 436, 446, 466, 511, 624, 718, 761, 801, 941, 955], "ζ = 1/2": [59, 87, 88, 114, 114, 139, 154, 155, 171, 186, 189, 215, 226, 231, 263, 263, 291, 298, 329, 332, 348, 366, 382, 389, 395, 409, 417, 426, 470, 508, 612, 705, 807, 817, 950, 952]}, "(0, ζ, 0)": {"ζ = 0": [0, 0, 0, 97, 107, 110, 121, 139, 152, 165, 189, 199, 217, 223, 257, 272, 287, 294, 307, 309, 323, 347, 356, 388, 405, 423, 458, 478, 510, 542, 571, 690, 692, 736, 956, 959], "ζ = 1/4*": [26, 33, 63, 92, 104, 113, 119, 141, 153, 173, 180, 210, 215, 219, 260, 267, 285, 289, 299, 318, 324, 340, 360, 381, 409, 426, 459, 472, 518, 543, 571, 688, 693, 738, 953, 961], "ζ = 1/2": [38, 66, 74, 94, 96, 117, 122, 136, 155, 175, 180, 210, 217, 218, 255, 267, 284, 284, 297, 312, 334, 342, 352, 376, 415, 429, 458, 469, 524, 543, 570, 687, 693, 741, 951, 963]}, "(0, 0, ζ)": {"ζ = 0": [0, 0, 0, 97, 106, 110, 121, 139, 152, 160, 185, 199, 222, 223, 256, 272, 287, 295, 304, 307, 323, 347, 355, 388, 405, 426, 450, 458, 478, 526, 572, 690, 697, 736, 956, 1016], "ζ = 1/4*": [19, 37, 77, 93, 104, 111, 117, 130, 156, 168, 186, 207, 215, 231, 254, 274, 288, 292, 301, 306, 323, 335, 349, 385, 412, 427, 445, 455, 482, 521, 571, 690, 692, 758, 946, 1016], "ζ = 1/2": [28, 56, 76, 93, 104, 109, 111, 156, 157, 175, 180, 212, 229, 231, 257, 269, 281, 293, 293, 312, 312, 327, 347, 387, 419, 424, 439, 452, 486, 516, 571, 690, 690, 776, 937, 1014]}}, "density_of_states": {"bin_width_cm-1": 100, "percent_of_modes": [9, 21, 20, 17, 13, 4, 4, 5, 2, 5, 0]}, "mean_frequency_cm-1": 352, "mean_frequency_by_element_cm-1": {"Cu": 210, "Ta": 191, "O": 472, "F": 298}, "debye_temperature_of_the_mean_frequency_K": 676, "widest_gap_cm-1": 115, "branch_groups": [{"branches": 30, "range_cm-1": [0, 546], "kinetic_energy_percent": {"O": 41, "Cu": 20, "F": 20, "Ta": 19}}, {"branches": 4, "range_cm-1": [570, 822], "kinetic_energy_percent": {"O": 94}}, {"branches": 2, "range_cm-1": [937, 1016], "kinetic_energy_percent": {"O": 95}}], "zero_point_energy_meV_per_atom": 65.5, "vibrational_free_energy_meV_per_atom": {"50 K": 65, "100 K": 63, "200 K": 53, "298 K": 35, "600 K": -56, "1000 K": -232}, "vibrational_entropy_J_per_K_mol_atoms": {"50 K": 1.6, "100 K": 5.5, "200 K": 14.0, "298 K": 21.0, "600 K": 36.0, "1000 K": 48.1}, "isochoric_heat_capacity_J_per_K_mol_atoms": {"50 K": 3.3, "100 K": 8.6, "200 K": 15.7, "298 K": 19.3, "600 K": 23.1, "1000 K": 24.2}, "isochoric_specific_heat_at_298_K_J_per_g_K": 0.371, "mean_on_site_force_constant_N_per_m": {"Cu": 222, "Ta": 632, "O": 269, "F": 116}, "rms_displacement_along_one_axis_at_298_K_Å": null, "rms_displacement_along_one_axis_at_0_K_Å": null, "rms_displacement_by_axis_at_298_K_Å": null}, "ground_state": {"method": "r²SCAN", "program": "dft", "energy_above_hull_meV_per_atom": 51, "magnetic_order": "antiferromagnetic"}, "notes_on_the_results": {"notes": ["No mode is imaginary at the wavevectors that were calculated. Between them the interpolation dips to 3i cm⁻¹ in a few modes, which is probably its own error.", "The zone's boundary is listed only where a wave doubles the cell. The softest mode there has 72% of its kinetic energy on Ta and 16% on O.", "The displacements are unsettled and may be far off, and the sums at 50 to 200 K are less sure than the rest, since they rest on the longest waves, which the interpolation makes too soft.", "The forces are those of its calculated antiferromagnetic order at 0 K.", "The remaining notes are on the crystal's structure and ground state.", "Without a U, the gap in r²SCAN of a compound with moments on an open d shell can be several times too narrow."]}, "run_times": {"this_property": ["r²SCAN single point, 163 runs (spin-polarised): from 17 s (24 atoms, 96 k-points) to 79 s (48 atoms, 48 k-points) on 16 vCPUs, summing to 1.9 h.", "PBEsol+U single point, 3 runs (24 atoms, spin-polarised): from 8 s (36 k-points) to 34 s (150 k-points) on 16 vCPUs (AMD EPYC), summing to 50 s.", "PBEsol+U single point, 2 runs (24 atoms, 20 k-points, spin-polarised, light settings): 12 to 14 s each on 4 vCPUs (AMD EPYC).", "PBEsol+U search for the lowest filling of the orbitals, 2 runs (24 atoms, 8 k-points, spin-polarised, light settings): 12 to 27 s each on 4 vCPUs (AMD EPYC).", "PBEsol+U relaxation (24 atoms, 36 k-points, spin-polarised, 7 steps): 18 s on 16 vCPUs (AMD EPYC).", "PBEsol+U single point with band energies, 3 runs (24 atoms, 150 k-points, spin-polarised): from 19 s (bands at 15 k-points) to 61 s (bands at 150 k-points) on 16 vCPUs (AMD EPYC), summing to 1.9 min.", "PBEsol+U DFPT permittivity and Born charges with their ground state (24 atoms, 56 k-points, further k-points of its own for the field's response, spin-polarised): 58 s on 16 vCPUs (AMD EPYC).", "phonopy, phonon spectrum and thermal properties from given force constants (12 atoms): 8 s on 4 vCPUs (AMD EPYC).", "phonopy, phonon density of states from given force constants (12 atoms): 4 s on 4 vCPUs (AMD EPYC).", "phonopy, phonon dispersion from given force constants (12 atoms): 2 s on 4 vCPUs (AMD EPYC).", "Together these used 31 vCPU-hours."]}}